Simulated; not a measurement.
{"molecule": "AgBr", "what": "The cross section and rate for the ionisation of silver monobromide by electrons, with its polarisability, in the gas", "formula": "AgBr", "about": "Each species is calculated as one molecule in vacuum, in its lowest form found. Molecules are chosen to fill series, and some have never been made.", "series": ["The ions of MBr, in the gas", "The ions of AgX, in the gas"], "method": {"structure": "The lowest form found of the neutral, a singlet, from starts that the learned potential OrbMol-v2 proposed. It was relaxed in ωB97X-D3(BJ), in PySCF.", "cross_section": "The binary-encounter-Bethe (BEB) model of Kim and Rudd (Phys. Rev. A 50, 3954), a formula with no fitted constant, on the binding and kinetic energies of Hartree–Fock orbitals from PySCF 2.15.1. Those are in def2-TZVP. The level with the largest share (94%) of the orbital that ωB97X-D3(BJ)'s ion lacks is moved to ωB97M-V's vertical ionisation energy, as is any that lies above that, and the others keep Hartree–Fock's energies, which are often too deep. The rates depend strongly on those levels, so they're rougher than the peak. It's the total over all the ions that a collision gives, but leaves out excitation followed by autoionisation. Orbitals of like energies are listed together. Atoms beyond Ne have that basis uncontracted, and SBKJC core potentials, after Huo and Kim (Chem. Phys. Lett. 319, 576). Ionisation from those cores is left out.", "on_G₀W₀'s_levels": "The same sum, on ωB97X-D3(BJ)'s orbitals in that basis, with their binding energies from PySCF's G₀W₀ (density-fitted, by analytic continuation), and with no level moved. Each estimates a band of the photoelectron spectrum, without spin–orbit coupling, though beyond about 20 eV a real band often breaks up into satellites. Levels that DFT puts deeper than 40 eV only keep DFT's energies, and are marked so. A level's make-up is Löwdin's, in the free atoms' orbitals.", "dipole_and_polarisability": "ωB97M-V without its VV10 term, in PySCF, with all electrons in x2c-TZVPPall and diffuse functions. The polarisability is the electronic part alone, from the dipole in small static fields."}, "checks_against_measurements": ["On 1 measured peak cross section of a transition metal's compound, BEB on Hartree–Fock's levels is off by 0.30 Å² (2.0%), but that is too few to judge. BEB on G₀W₀'s levels is off by 9.7%.", "The rates, and the cross sections away from the peak, aren't checked.", "On 23 measured first photoelectron bands of transition metals' compounds (mostly closed shells), G₀W₀ is off by a mean of 0.25 eV (2.6%) and at most 0.7 eV, which passes the limit of 5% that was set beforehand. Their deeper levels aren't checked.", "On 16 measured polarisabilities (of hydrides, halides, three metallocenes and OsO4), ωB97M-V is off by a mean of 0.31 Å³ (3.6%), which passes the limit of 6% that was set beforehand, as do its trends. It had no case like this one, so this counts as unchecked."], "doubts": ["Some of these results are doubtful; see the notes after them."], "vertical_ionisation_energy_eV": {"ωB97M-V": 9.28, "PBE0-D3(BJ)": 9.37, "r²SCAN-D4": 9.43, "B2GP-PLYP-D3(BJ)": 9.36, "CCSD(T)": 9.4}, "Hartree–Fock_orbitals_[binding_eV,kinetic_eV,electrons]": [[9.6, 20.0, 4, "moved to the ionisation energy"], [10.1, 24.6, 2], [15.4, 90.5, 10], [25.8, 13.9, 2], [75.8, 75.6, 6], [117.4, 50.5, 2]], "BEB_cross_section_Å²": {"10 eV": 0.292, "12 eV": 1.41, "15 eV": 2.9, "20 eV": 5.17, "30 eV": 7.83, "50 eV": 9.64, "70 eV": 9.81, "100 eV": 9.36, "200 eV": 7.38, "500 eV": 4.39, "1000 eV": 2.69}, "its_peak": {"eV": 64, "Å²": 9.84}, "BEB_rate_coefficient_for_Maxwellian_electrons_m³_per_s": {"kT = 2 eV": {"value": 6e-16, "with_the_methods'_highest_and_lowest_ionisation_energies": [5.6e-16, 6e-16]}, "kT = 3 eV": {"value": 3.9e-15, "with_the_methods'_highest_and_lowest_ionisation_energies": [3.7e-15, 3.9e-15]}, "kT = 5 eV": {"value": 2e-14, "with_the_methods'_highest_and_lowest_ionisation_energies": [2e-14, 2e-14]}, "kT = 10 eV": {"value": 8.6e-14, "with_the_methods'_highest_and_lowest_ionisation_energies": [8.4e-14, 8.6e-14]}}, "on_G₀W₀'s_levels": {"G₀W₀_levels_[binding_eV,kinetic_eV,electrons,make-up]": [[9.4, 22.4, 4, "95% Br 4p"], [10.0, 29.5, 2, "70% Br 4p"], [13.4, 89.8, 8, "98% Ag 4d"], [13.7, 78.0, 2, "83% Ag 4d"], [22.3, 14.1, 2, "94% Br 4s"], [66.1, 76.1, 6, "100% Ag 4p", "DFT's"], [103.9, 51.5, 2, "100% Ag 4s", "DFT's"]], "BEB_cross_section_Å²": {"10 eV": 0.229, "12 eV": 1.27, "15 eV": 2.91, "20 eV": 5.37, "30 eV": 8.3, "50 eV": 10.3, "70 eV": 10.5, "100 eV": 10.1, "200 eV": 8.03, "500 eV": 4.79, "1000 eV": 2.93}, "its_peak": {"eV": 67, "Å²": 10.5}, "BEB_rate_coefficient_for_Maxwellian_electrons_m³_per_s": {"kT = 2 eV": 5.7e-16, "kT = 3 eV": 3.8e-15, "kT = 5 eV": 2.1e-14, "kT = 10 eV": 8.9e-14}, "agreement": "Its first level, at 9.39 eV, is 1% below ωB97M-V's vertical ionisation energy without its spin–orbit shift. Its peak is 7% above that on Hartree–Fock's levels, and its rate at kT = 3 eV is 2% below theirs."}, "in_ωB97M-V": {"dipole_moment_D": 5.88, "mean_polarisability_Å³": 7.42}, "atoms_in_ωB97X-D3(BJ)_Å": "Ag 0.000 0.000 0.000; Br 0.067 0.893 2.233", "notes_on_the_results": {"doubts": ["ωB97M-V's vertical ionisation energy is 0.31 eV (3%) below the measured value that our check had for this molecule. Either may be at fault.", "The spin–orbit shift, which is only rough for a transition metal's ions, is 0.17 eV for the vertical ionisation energy."]}, "run_times": ["ωB97X-D3(BJ) relaxations of a neutral species, with its vibrations, and its single points in four functionals and with spin–orbit coupling, and its ions at that structure, its Hartree–Fock orbitals and its dipole in small fields, in PySCF (2 atoms): 147 s on 4 vCPUs (AMD EPYC).", "ωB97X-D3(BJ) single points of a neutral and its cation, with the neutral's Hartree–Fock orbitals and G0W0 levels, in PySCF (2 atoms): 25 s on 4 vCPUs (AMD EPYC)."]}